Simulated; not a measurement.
{"material": "ZrRu₂ on Si(110)", "family": "metallic compounds on silicon and germanium", "design": {"semiconductor": "Si", "face": "(110)", "contact": "ZrRu2"}, "name": "ZrRu₂ on Si(110)", "semiconductor": "Si", "semiconductor_face": "(110)", "contact": "ZrRu2", "contact_structure": "relaxed from COD 1539261", "contact_space_group": "P6_3/mmc", "spin": "none, so any magnetic order is left out", "terminating_element": null, "segregated_element": null, "method": "Periodic cells of alternating semiconductor and contact, each with two interfaces and its own orientation of the contact, which takes the strain. The learned potential PET-MAD chose each cell's endings and arrangement. Our DFT code then relaxed all but the semiconductor's middle in r²SCAN (PAW, 480 eV). A barrier joins r²SCAN's Fermi level to the bulk's HSE06 band edges through the electrostatic potential in that middle, with spin–orbit coupling in the valence edge. It and the interface energy are means of the cell's two interfaces. The interface energy is against the bulk semiconductor and the strained contact, whose strain energy is the learned potential's, at the chemical potentials given, and against the pure element for any added atoms. A relaxation has settled once its forces are under 0.12 eV/Å and the next step promises under 0.03 eV, or once they are under 0.35 eV/Å and two steps have gained under 0.03 eV.", "check_against_measurements": {"summary": "This method failed its comparison with measurements on such contacts. Against published barriers of 12 compound contacts on Si and Ge, half of them sputtered nitrides and most with one reading, it was 0.30 eV off (root mean square). The difference between two contacts was 0.36 eV off, which is worse than the 0.26 eV of predicting none, and had the right sign in only 7 of 18 pairs that differ by 0.2 eV or more. Three of the nitrides, including the worst miss, had an amorphous layer at the interface, which the calculation lacks, but it fails without them too. SiGe and interface energies are unchecked. So these values are this method's, and aren't known to be a real contact's.", "properties": {}}, "notes": ["every interface is clean and at 0 K; the search lets the outer 3 to 4 Å of each crystal mix, which for a reactive metal can take up most or all of the contact, as that may be only 11 Å thick", "the search is short and can miss the lowest arrangement, and the barriers have no image lowering or band bending", "the k-mesh is shifted to leave out the zone's centre, so states at a band's very edge aren't sampled; a negative barrier means that the Fermi level lies in the band, and its size is rough", "VASP supplied the band edges' small steps from the k-mesh to the true extrema, and the spin–orbit shift"], "caution": "Some of these results are doubtful; see the notes after them.", "electron_barrier_eV": 0.37, "hole_barrier_eV": 0.75, "hse06_band_gap_eV": 1.12, "interface_energy_J_per_m2": -0.03, "values_are": "means over the cells", "cells_without_a_result": 0, "barrier_standard_error_eV": 0.14, "barrier_standard_error_is": "from the 0.14 eV by which such a contact's cells usually scatter", "chemical_potentials_against_the_elements_eV": {"Si": 0.0, "Zr": -0.61, "Ru": -0.3}, "cells": [{"contact_face": "(10-11)", "contact_strains_percent": [5.8, -0.5], "area_angstrom2": 104.6, "formula": "Ru63Si129Zr34", "electron_barrier_eV": 0.37, "hole_barrier_eV": 0.75, "interface_energy_J_per_m2": -0.03, "rough_electron_barriers_at_the_semiconductors_upper_and_lower_faces_from_the_field_in_its_middle_eV": [0.46, 0.27], "depth_of_the_deepest_atom_whose_bonding_differs_from_the_bulks_angstrom": 4.0, "k_mesh": [6, 2, 1], "largest_force_eV_per_angstrom": 0.066, "relaxation_settled": true, "thickest_mixed_layer_angstrom": 2.8, "contact_atoms": 97, "contact_atoms_over_3.6_angstrom_from_the_semiconductors": 58, "structure_from_the_learned_potential": {"lattice_angstrom": [[0.0, 5.44, 0.0], [-19.232, 0.0, 0.0], [8.26, 0.499, 38.944]], "species": ["Ru", "Ru", "Zr", "Zr", "Zr", "Zr", "Ru", "Ru", "Ru", "Ru", "Ru", "Ru", "Ru", "Ru", "Ru", "Ru", "Zr", "Zr", "Si", "Si", "Si", "Zr", "Zr", "Ru", "Ru", "Si", "Si", "Si", "Si", "Si", "Si", "Si", "Si", "Si", "Zr", "Si", "Si", "Si", "Si", "Si", "Ru", "Si", "Si", "Si", "Si", "Si", "Si", "Si", "Si", "Si", "Si", "Si", "Si", "Si", "Si", "Si", "Si", "Si", "Si", "Si", "Si", "Si", "Si", "Si", "Si", "Si", "Si", "Si", "Si", "Si", "Si", "Si", "Si", "Si", "Si", "Si", "Si", "Si", "Si", "Si", "Si", "Si", "Si", "Si", "Si", "Si", "Si", "Si", "Si", "Si", "Si", "Si", "Si", "Si", "Si", "Si", "Si", "Si", "Si", "Si", "Si", "Si", "Si", "Si", "Si", "Si", "Si", "Si", "Si", "Si", "Si", "Si", "Si", "Si", "Si", "Si", "Si", "Si", "Si", "Si", "Si", "Si", "Si", "Si", "Si", "Si", "Si", "Si", "Si", "Si", "Si", "Si", "Si", "Si", "Si", "Si", "Si", "Si", "Si", "Zr", "Si", "Si", "Si", "Si", "Si", "Si", "Si", "Si", "Ru", "Si", "Si", "Ru", "Si", "Si", "Si", "Zr", "Si", "Zr", "Zr", "Zr", "Ru", "Ru", "Ru", "Ru", "Ru", "Ru", "Ru", "Ru", "Ru", "Ru", "Zr", "Zr", "Zr", "Ru", "Zr", "Ru", "Ru", "Ru", "Zr", "Zr", "Ru", "Ru", "Zr", "Zr", "Ru", "Ru", "Ru", "Ru", "Ru", "Ru", "Ru", "Ru", "Ru", "Ru", "Zr", "Zr", "Ru", "Ru", "Zr", "Zr", "Ru", "Ru", "Zr", "Zr", "Ru", "Ru", "Zr", "Zr", "Ru", "Ru", "Ru", "Ru", "Ru", "Ru", "Ru", "Ru", "Ru", "Ru", "Zr", "Zr", "Ru", "Ru", "Zr", "Zr", "Ru", "Ru"], "cartesian_positions_angstrom": [[-17.202, 4.582, -15.294], [-7.595, 2.034, -15.2], [-4.605, 2.038, -15.176], [-14.162, 4.524, -15.113], [-18.711, 1.8, -14.726], [-9.052, 4.77, -14.531], [-2.099, 0.751, -14.393], [-11.67, 0.402, -14.216], [-4.391, 4.826, -13.911], [-2.127, 3.339, -13.868], [-11.747, 3.257, -13.66], [-14.006, 1.724, -13.795], [-16.347, 3.021, -13.544], [-6.646, 3.405, -13.28], [-6.666, 0.713, -13.176], [-16.277, 0.224, -13.08], [-9.455, 2.12, -12.724], [-19.069, 4.446, -12.823], [-2.634, 5.214, -12.347], [-17.846, 1.702, -12.117], [-12.293, 1.392, -12.176], [-4.232, 1.948, -11.998], [-13.749, 4.537, -11.864], [-0.992, 1.534, -12.03], [-10.519, 5.108, -11.852], [-8.102, 4.784, -11.826], [-15.166, 1.855, -11.745], [-5.306, 4.694, -11.727], [-7.1, 2.148, -11.336], [-16.625, 4.053, -11.34], [-2.024, 3.421, -11.092], [-11.33, 3.158, -10.95], [-9.587, 1.301, -9.968], [-19.41, 0.146, -10.117], [-18.785, 2.989, -9.914], [-13.287, 1.553, -9.869], [-4.146, 5.402, -9.771], [-11.587, 5.313, -9.666], [-2.174, 1.376, -9.781], [-7.693, 5.34, -9.537], [-15.369, 2.814, -9.598], [-5.918, 1.46, -9.435], [-15.154, 5.29, -9.51], [-17.093, 1.071, -9.604], [-9.66, 2.591, -7.846], [-13.464, 2.699, -7.706], [-1.914, 2.762, -7.82], [-3.87, 4.134, -7.77], [0.046, 4.183, -7.676], [-11.521, 4.02, -7.718], [-7.788, 4.009, -7.652], [-5.799, 2.795, -7.576], [-17.17, 2.715, -7.658], [-15.265, 4.171, -7.477], [-13.415, 1.357, -5.774], [-9.638, 1.356, -5.812], [-5.775, 1.337, -5.746], [-1.932, 1.415, -5.831], [-17.301, 1.374, -5.755], [-11.526, -0.043, -5.79], [-7.73, -0.007, -5.77], [-3.83, 0.012, -5.801], [-0.007, 0.051, -5.758], [-15.362, 0.09, -5.646], [-11.539, 4.08, -3.846], [-7.693, 4.08, -3.846], [-3.846, 4.08, -3.846], [0.0, 4.08, -3.846], [-15.386, 4.08, -3.846], [-9.616, 2.72, -3.846], [-5.77, 2.72, -3.846], [-1.923, 2.72, -3.846], [-17.309, 2.72, -3.846], [-13.462, 2.72, -3.846], [-9.616, 1.36, -1.923], [-5.77, 1.36, -1.923], [-1.923, 1.36, -1.923], [-17.309, 1.36, -1.923], [-13.462, 1.36, -1.923], [-7.693, 0.0, -1.923], [-3.846, 0.0, -1.923], [-19.232, 0.0, -1.923], [-15.386, 0.0, -1.923], [-11.539, 0.0, -1.923], [-7.693, 4.08, 0.0], [-3.846, 4.08, 0.0], [0.0, 4.08, 0.0], [-15.386, 4.08, 0.0], [-11.539, 4.08, 0.0], [-5.77, 2.72, 0.0], [-1.923, 2.72, 0.0], [-17.309, 2.72, 0.0], [-13.462, 2.72, 0.0], [-9.616, 2.72, 0.0], [-5.77, 1.36, 1.923], [-1.923, 1.36, 1.923], [-17.309, 1.36, 1.923], [-13.462, 1.36, 1.923], [-9.616, 1.36, 1.923], [-3.846, 0.0, 1.923], [-19.232, 0.0, 1.923], [-15.386, 0.0, 1.923], [-11.539, 0.0, 1.923], [-7.693, 0.0, 1.923], [-3.846, 4.08, 3.846], [0.0, 4.08, 3.846], [-15.386, 4.08, 3.846], [-11.539, 4.08, 3.846], [-7.693, 4.08, 3.846], [-1.923, 2.72, 3.846], [-17.309, 2.72, 3.846], [-13.462, 2.72, 3.846], [-9.616, 2.72, 3.846], [-5.77, 2.72, 3.846], [-1.924, 1.361, 5.788], [-17.29, 1.275, 5.761], [-13.462, 1.339, 5.766], [-9.625, 1.397, 5.763], [-5.768, 1.383, 5.755], [0.002, -0.058, 5.772], [-15.367, -0.065, 5.823], [-11.549, 0.003, 5.784], [-7.687, 0.052, 5.761], [-3.854, 0.029, 5.745], [-19.233, 3.9, 7.631], [-9.603, 2.924, 7.566], [-15.449, 3.923, 7.703], [-5.803, 2.787, 7.64], [-2.045, 2.75, 7.712], [-3.913, 4.163, 7.683], [-11.62, 4.136, 7.757], [-13.498, 2.627, 7.726], [-7.649, 4.206, 7.723], [-17.539, 2.137, 7.933], [0.19, 0.433, 8.898], [-9.43, 1.518, 9.343], [-11.399, 0.248, 9.582], [-1.852, 1.333, 9.584], [-3.917, 0.083, 9.629], [-17.286, 3.952, 9.818], [-7.549, 0.135, 9.68], [-5.632, 1.743, 9.725], [-13.614, 1.415, 9.8], [-14.752, 4.701, 9.876], [-16.334, 1.256, 10.134], [-4.766, 3.619, 10.946], [-18.707, 5.619, 11.257], [-9.595, 2.485, 11.393], [-14.921, 2.816, 11.473], [-1.147, 2.346, 11.591], [-10.907, 4.786, 11.668], [-5.717, 0.163, 11.577], [-8.043, 5.233, 11.982], [-17.316, 2.361, 12.067], [-13.474, 4.711, 12.171], [-2.449, 5.019, 12.05], [-3.739, 1.961, 12.12], [-12.242, 2.069, 12.204], [-16.275, 5.123, 12.797], [-6.79, 2.473, 12.769], [-19.003, 3.867, 12.787], [-9.645, 1.036, 13.216], [-9.386, 3.772, 13.288], [-19.063, 1.132, 13.314], [-4.538, 3.766, 13.579], [-2.12, 2.449, 13.797], [-14.086, 0.956, 13.852], [-11.786, 4.98, 13.897], [-14.1, 3.542, 14.15], [-4.426, 0.928, 14.077], [-7.057, 5.167, 14.575], [-16.703, 2.4, 14.7], [-1.92, 5.188, 15.098], [-18.246, 5.088, 15.175], [-11.564, 2.37, 15.243], [-8.607, 2.346, 15.217], [-6.002, 2.482, 15.562], [-15.653, 5.122, 15.636], [-9.908, 5.091, 15.959], [-0.331, 2.492, 15.899], [-3.459, 2.571, 15.93], [-13.106, 5.128, 16.037], [-4.707, 5.186, 16.599], [-14.364, 2.371, 16.707], [-7.46, 1.044, 17.195], [-17.186, 3.769, 17.234], [-7.531, 3.805, 17.205], [-17.21, 1.059, 17.202], [-0.204, 5.178, 17.489], [-9.749, 2.39, 17.526], [-2.403, 1.136, 17.791], [-11.968, 3.778, 17.858], [-2.388, 3.764, 17.861], [-11.977, 0.984, 17.862], [-5.11, 2.46, 18.396], [-14.794, 5.115, 18.442], [-6.506, 5.164, 19.061], [-16.212, 2.408, 19.063], [-19.239, 2.445, 19.066], [-9.542, 5.122, 19.062], [-3.944, 5.195, 19.448], [-13.592, 2.394, 19.436], [-7.891, 2.412, 19.826], [-17.597, 5.158, 19.846], [-1.37, 5.217, 19.839], [-10.982, 2.38, 19.829], [-2.773, 2.458, 20.502], [-12.372, 5.114, 20.441], [-5.499, 3.735, 21.041], [-15.186, 1.027, 21.053], [-5.494, 1.096, 21.108], [-15.193, 3.792, 21.019], [-17.386, 2.454, 21.429], [-7.691, 5.095, 21.4], [-0.366, 3.886, 21.703], [-9.972, 1.006, 21.645], [-0.422, 1.107, 21.744], [-9.923, 3.691, 21.633], [-3.143, 5.173, 22.296], [-12.797, 2.41, 22.18], [-4.463, 2.533, 22.967], [-14.102, 5.044, 22.831], [-17.241, 5.262, 22.982], [-7.542, 2.256, 22.954], [-1.915, 2.542, 23.317], [-11.522, 5.02, 23.213]]}, "structure_relaxed_in_r2scan": {"lattice_angstrom": [[0.0, 5.44, 0.0], [-19.232, 0.0, 0.0], [8.32, 0.499, 38.914]], "species": ["Ru", "Ru", "Zr", "Zr", "Zr", "Zr", "Ru", "Ru", "Ru", "Ru", "Ru", "Ru", "Ru", "Ru", "Ru", "Ru", "Zr", "Zr", "Si", "Si", "Si", "Zr", "Zr", "Ru", "Ru", "Si", "Si", "Si", "Si", "Si", "Si", "Si", "Si", "Si", "Zr", "Si", "Si", "Si", "Si", "Si", "Ru", "Si", "Si", "Si", "Si", "Si", "Si", "Si", "Si", "Si", "Si", "Si", "Si", "Si", "Si", "Si", "Si", "Si", "Si", "Si", "Si", "Si", "Si", "Si", "Si", "Si", "Si", "Si", "Si", "Si", "Si", "Si", "Si", "Si", "Si", "Si", "Si", "Si", "Si", "Si", "Si", "Si", "Si", "Si", "Si", "Si", "Si", "Si", "Si", "Si", "Si", "Si", "Si", "Si", "Si", "Si", "Si", "Si", "Si", "Si", "Si", "Si", "Si", "Si", "Si", "Si", "Si", "Si", "Si", "Si", "Si", "Si", "Si", "Si", "Si", "Si", "Si", "Si", "Si", "Si", "Si", "Si", "Si", "Si", "Si", "Si", "Si", "Si", "Si", "Si", "Si", "Si", "Si", "Si", "Si", "Si", "Si", "Si", "Si", "Zr", "Si", "Si", "Si", "Si", "Si", "Si", "Si", "Si", "Ru", "Si", "Si", "Ru", "Si", "Si", "Si", "Zr", "Si", "Zr", "Zr", "Zr", "Ru", "Ru", "Ru", "Ru", "Ru", "Ru", "Ru", "Ru", "Ru", "Ru", "Zr", "Zr", "Zr", "Ru", "Zr", "Ru", "Ru", "Ru", "Zr", "Zr", "Ru", "Ru", "Zr", "Zr", "Ru", "Ru", "Ru", "Ru", "Ru", "Ru", "Ru", "Ru", "Ru", "Ru", "Zr", "Zr", "Ru", "Ru", "Zr", "Zr", "Ru", "Ru", "Zr", "Zr", "Ru", "Ru", "Zr", "Zr", "Ru", "Ru", "Ru", "Ru", "Ru", "Ru", "Ru", "Ru", "Ru", "Ru", "Zr", "Zr", "Ru", "Ru", "Zr", "Zr", "Ru", "Ru"], "cartesian_positions_angstrom": [[-17.203, 4.583, -15.241], [-7.61, 1.963, -15.162], [-4.64, 1.987, -15.196], [-14.222, 4.561, -15.172], [-18.724, 1.814, -14.714], [-9.075, 4.77, -14.569], [-2.131, 0.83, -14.341], [-11.694, 0.317, -14.234], [-4.407, 4.798, -13.894], [-2.1, 3.347, -13.913], [-11.767, 3.25, -13.711], [-14.044, 1.724, -13.821], [-16.316, 3.04, -13.52], [-6.633, 3.355, -13.302], [-6.652, 0.669, -13.179], [-16.275, 0.23, -13.053], [-9.491, 2.146, -12.74], [-19.081, 4.426, -12.797], [-2.63, 5.191, -12.323], [-17.843, 1.709, -12.088], [-12.268, 1.388, -12.244], [-4.251, 1.854, -11.889], [-13.748, 4.602, -11.836], [-0.995, 1.521, -11.963], [-10.492, 5.117, -11.826], [-8.098, 4.722, -11.822], [-15.119, 1.879, -11.73], [-5.258, 4.567, -11.702], [-7.123, 2.126, -11.336], [-16.619, 4.03, -11.302], [-2.051, 3.404, -11.051], [-11.38, 3.168, -10.957], [-9.536, 1.285, -10.013], [-19.449, 0.081, -10.067], [-18.786, 2.933, -9.893], [-13.172, 1.672, -9.93], [-4.136, 5.374, -9.781], [-11.655, 5.286, -9.687], [-2.156, 1.369, -9.732], [-7.685, 5.317, -9.539], [-15.283, 2.753, -9.558], [-5.924, 1.438, -9.434], [-15.124, 5.329, -9.52], [-17.102, 1.045, -9.617], [-9.676, 2.566, -7.868], [-13.491, 2.731, -7.669], [-1.913, 2.783, -7.794], [-3.879, 4.135, -7.756], [0.042, 4.201, -7.679], [-11.533, 4.024, -7.726], [-7.794, 3.99, -7.65], [-5.803, 2.783, -7.578], [-17.176, 2.742, -7.672], [-15.28, 4.208, -7.492], [-13.425, 1.352, -5.774], [-9.643, 1.356, -5.818], [-5.783, 1.332, -5.746], [-1.936, 1.421, -5.829], [-17.299, 1.393, -5.774], [-11.527, -0.048, -5.788], [-7.74, -0.015, -5.775], [-3.834, 0.018, -5.794], [-0.005, 0.06, -5.756], [-15.376, 0.09, -5.639], [-11.539, 4.08, -3.846], [-7.693, 4.08, -3.846], [-3.846, 4.08, -3.846], [0.0, 4.08, -3.846], [-15.386, 4.08, -3.846], [-9.616, 2.72, -3.846], [-5.77, 2.72, -3.846], [-1.923, 2.72, -3.846], [-17.309, 2.72, -3.846], [-13.462, 2.72, -3.846], [-9.616, 1.36, -1.923], [-5.77, 1.36, -1.923], [-1.923, 1.36, -1.923], [-17.309, 1.36, -1.923], [-13.462, 1.36, -1.923], [-7.693, 0.0, -1.923], [-3.846, 0.0, -1.923], [-19.232, 0.0, -1.923], [-15.386, 0.0, -1.923], [-11.539, 0.0, -1.923], [-7.693, 4.08, 0.0], [-3.846, 4.08, 0.0], [0.0, 4.08, 0.0], [-15.386, 4.08, 0.0], [-11.539, 4.08, 0.0], [-5.77, 2.72, 0.0], [-1.923, 2.72, 0.0], [-17.309, 2.72, 0.0], [-13.462, 2.72, 0.0], [-9.616, 2.72, 0.0], [-5.77, 1.36, 1.923], [-1.923, 1.36, 1.923], [-17.309, 1.36, 1.923], [-13.462, 1.36, 1.923], [-9.616, 1.36, 1.923], [-3.846, 0.0, 1.923], [-19.232, 0.0, 1.923], [-15.386, 0.0, 1.923], [-11.539, 0.0, 1.923], [-7.693, 0.0, 1.923], [-3.846, 4.08, 3.846], [0.0, 4.08, 3.846], [-15.386, 4.08, 3.846], [-11.539, 4.08, 3.846], [-7.693, 4.08, 3.846], [-1.923, 2.72, 3.846], [-17.309, 2.72, 3.846], [-13.462, 2.72, 3.846], [-9.616, 2.72, 3.846], [-5.77, 2.72, 3.846], [-1.92, 1.358, 5.781], [-17.284, 1.276, 5.758], [-13.454, 1.345, 5.765], [-9.627, 1.402, 5.772], [-5.769, 1.387, 5.762], [0.006, -0.054, 5.764], [-15.354, -0.061, 5.82], [-11.544, -0.001, 5.786], [-7.687, 0.055, 5.77], [-3.85, 0.034, 5.74], [-19.227, 3.903, 7.616], [-9.601, 2.922, 7.585], [-15.448, 3.936, 7.704], [-5.795, 2.79, 7.651], [-2.034, 2.755, 7.692], [-3.905, 4.176, 7.685], [-11.62, 4.141, 7.766], [-13.501, 2.635, 7.726], [-7.649, 4.209, 7.738], [-17.582, 2.095, 7.934], [0.148, 0.432, 8.864], [-9.396, 1.517, 9.372], [-11.394, 0.267, 9.594], [-1.877, 1.374, 9.585], [-3.899, 0.088, 9.642], [-17.307, 3.969, 9.78], [-7.542, 0.129, 9.695], [-5.567, 1.814, 9.76], [-13.644, 1.401, 9.778], [-14.762, 4.694, 9.893], [-16.416, 1.218, 10.105], [-4.734, 3.661, 11.002], [-18.659, 5.692, 11.223], [-9.691, 2.499, 11.413], [-14.979, 2.746, 11.418], [-1.218, 2.394, 11.584], [-11.042, 4.548, 11.589], [-5.746, 0.219, 11.494], [-8.063, 5.252, 11.992], [-17.368, 2.403, 11.996], [-13.492, 4.575, 12.192], [-2.443, 5.043, 12.06], [-3.803, 1.904, 12.162], [-12.27, 1.948, 12.21], [-16.257, 5.183, 12.768], [-6.783, 2.505, 12.848], [-19.023, 3.922, 12.736], [-9.636, 1.066, 13.267], [-9.383, 3.813, 13.31], [-19.11, 1.17, 13.282], [-4.564, 3.747, 13.579], [-2.128, 2.473, 13.811], [-14.099, 0.906, 13.863], [-11.753, 5.015, 13.856], [-14.096, 3.436, 14.148], [-4.463, 0.856, 14.108], [-7.067, 5.172, 14.636], [-16.731, 2.462, 14.652], [-1.897, 5.188, 15.136], [-18.284, 5.072, 15.116], [-11.572, 2.388, 15.294], [-8.67, 2.346, 15.22], [-5.99, 2.505, 15.607], [-15.62, 5.166, 15.664], [-9.911, 5.089, 15.98], [-0.314, 2.509, 15.915], [-3.461, 2.58, 15.915], [-13.081, 5.117, 15.994], [-4.673, 5.191, 16.645], [-14.364, 2.361, 16.709], [-7.468, 1.075, 17.203], [-17.167, 3.79, 17.212], [-7.524, 3.824, 17.201], [-17.184, 1.073, 17.151], [-0.165, 5.209, 17.508], [-9.731, 2.382, 17.562], [-2.39, 1.168, 17.782], [-11.978, 3.823, 17.864], [-2.366, 3.736, 17.847], [-11.992, 0.976, 17.835], [-5.092, 2.465, 18.413], [-14.775, 5.109, 18.44], [-6.507, 5.165, 19.057], [-16.208, 2.408, 19.05], [-19.194, 2.46, 19.053], [-9.531, 5.101, 19.076], [-3.931, 5.226, 19.426], [-13.581, 2.387, 19.424], [-7.898, 2.397, 19.808], [-17.592, 5.172, 19.811], [-1.35, 5.208, 19.809], [-10.982, 2.363, 19.824], [-2.737, 2.467, 20.486], [-12.357, 5.105, 20.452], [-5.474, 3.734, 21.028], [-15.167, 0.993, 21.031], [-5.482, 1.13, 21.072], [-15.163, 3.81, 21.016], [-17.372, 2.454, 21.403], [-7.692, 5.095, 21.378], [-0.343, 3.858, 21.691], [-9.947, 1.076, 21.67], [-0.381, 1.083, 21.705], [-9.925, 3.742, 21.638], [-3.134, 5.169, 22.234], [-12.788, 2.411, 22.15], [-4.455, 2.544, 22.953], [-14.089, 5.06, 22.852], [-17.214, 5.203, 22.919], [-7.536, 2.296, 22.896], [-1.896, 2.52, 23.26], [-11.503, 5.035, 23.2]]}}], "notes_on_the_results": {"notes": ["the chemical potentials given are in the middle of the range that the two crystals allow; the search could add or remove atoms at those, as if from a reservoir, and the interface energy includes what that gained; had the two crystals been their only source, with pure elements left over, the same cells would give about 0.1 J/m², or less if those elements reacted in turn", "in its cell the two crystals have mixed, so the interface isn't abrupt: the barrier there is that of the mixed layer found, and not of the contact's own crystal and face, and the interface energy includes the heat of that reaction, as far as this thin cell and short search let it go"]}, "run_times": ["structure search with the learned potential PET-MAD (226 atoms): 1,123 s on 16 vCPUs (AMD EPYC).", "r²SCAN relaxation in our DFT code (226 atoms): 424 s on 60 vCPUs (AMD EPYC).", "r²SCAN single point in our DFT code (226 atoms): 642 s on 60 vCPUs (AMD EPYC)."]}